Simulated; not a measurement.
{"property": "capture of carriers at a defect's level", "host": "monoclinic ZrO₂", "formula": "ZrO2", "space_group": "P2_1/c", "defect": "In on a site of Zr", "symbol": "In_Zr", "level": "(0/-1)", "series": ["Capture at the levels of In_Zr in monoclinic ZrO₂", "Capture at the (0/-1) level of In_Zr in monoclinic ZrO₂, alone and with a neighbouring defect", "Capture at the (0/-1) level of defects on a site of Zr in monoclinic ZrO₂", "Capture at the (0/-1) level of In on a cation's site, in several hosts"], "method": "Every value is calculated by DFT, and not measured, in our plane-wave PAW DFT code. Each is under its method's name: the screened hybrid HSE06; DD-r²SCAN, which is r²SCAN with a share of 1/ε∞ = 0.206 of unscreened exact exchange; the middle-range hybrid HISS; or plain r²SCAN, whose gap is too narrow. The cell has 144 sites, on r²SCAN's lattice, with one mean-value k-point and smooth cutoffs centred on 510 eV (HSE06 and HISS) and 540 eV (DD-r²SCAN and r²SCAN). Each charge's start came from a search of many sites, shapes and spins in r²SCAN and HSE06, on an earlier build. HSE06 relaxed those starts. To find two states that a downhill path joins, one charge's structure is then given the other charge and relaxed. Each method relaxed both states at those spins, and followed each along the line through the minima, with closed shells kept unpolarised. Lower electronic states were searched for at both minima's structures, and not at the other points. The points take a looser SCF tolerance than the default, which moved a test's energy by under 0.2 meV. Where the carrier leaves its orbital on the defect, the difference of the two curves is extended as a straight line. Levels have Kumagai and Oba's correction (Phys. Rev. B 89, 195205), and count from that method's own band edges. The ions beyond the cell are added, as a second vibration that a point charge displaces, to the relaxation energies, Huang–Rhys factors, light, barriers and cross-sections. Cross-sections follow Alkauskas, Yan and Van de Walle (Phys. Rev. B 90, 075202), on each method's anharmonic curves. All take HSE06's electron–phonon coupling with the bands within 26 meV of the edge, uncorrected for the cell's charge, and a point charge's Sommerfeld factor at HSE06's harmonic mean mass. That analysis is by our own code. There is no spin–orbit coupling, dispersion term, vibrational entropy or narrowing of the gap by vibrations.", "lab_check": {"result": "This kind missed most of the marks that were set before it was compared with measurements. Only its levels passed. The figures are HSE06's, mostly for Si, Ge and GaN, and no gate oxide or silicon nitride was checked.", "levels": "Passed in HSE06 and DD-r²SCAN, and missed in the other two. 55 of 57 were found, and missed by 0.13 eV on average (10% of the gap), and by up to 0.67. DD-r²SCAN's missed by 0.13, HISS's by 0.18 and r²SCAN's by 0.28. Differences within a host missed by 0.14 eV, which is 90% of their mean size, though those over 0.2 eV had the right sign in 93% of pairs. The only three in oxides (Ga₂O₃ and ZnO) were all about 0.4 eV too shallow (34 to 71% of their depth). HSE06's gaps of GaN and AlN are 8% too narrow, and the other hybrids' 5 to 16% too wide. Oxides' gaps may be further off.", "relaxation_energies": "Missed. 20 were too large by 0.17 eV on average (53% of the measured mean), as an offset and not a factor, and the other hybrids' were larger still. In GaN about 0.07 eV of that comes from how the measured ones are defined. Changes within a host were good to 28%, and those over 0.1 eV had the right sign in 96% of pairs. Ten phonon energies were 37% too low, largely as they leave out the ions beyond the cell.", "light": "Missed. All 16 energies were too low, by 0.45 eV on average (17%; DD-r²SCAN's missed by 12% and HISS's by 11%) and by up to 1.3 in ZnO, though changes over 0.2 eV within a host all had the right sign. Ten widths in GaN were within 11% on average, but their order was unreliable.", "cross_sections": "Missed badly. 30 of 44 got a value. The 16 that release under three times their relaxation energy were off by a median factor of 10, and by up to 10⁵. The other 14 were off by a median factor of about 6,000, and by up to 10¹⁰ or more, nearly all too low, as were all 7 at attractive centres.", "barriers": "Missed. The cross-sections' own had a value for only 11, which missed by 0.02 eV on average, or as much as their size. Of the 16 classical barriers on the curves, 8 were under 0.1 eV, and the rest were 0.12 to 2.3 eV. So a high barrier or a small cross-section here doesn't show that the real capture is slow."}, "known_error": "A random sample, of 69 levels of 25 defects, was repeated in HSE06 in a cell about twice as large, at one k-point. In gaps over 2 eV the levels moved by 0.3% of the gap on average, the relaxation energies by 1.5% of their mean and the barriers by 5% of theirs. In narrower gaps those were 1.3%, 7% and 27%, the last mostly in a few cases. Cross-sections typically moved under twofold, but at worst by over 10⁵ (in Ge). By the later, fuller set of those repeats, about one in nine distances between the minima, and one in seven Huang–Rhys factors, moved by 10% or more. Searching 26 crossings in all coordinates changed their barriers by about 20% of their mean, and lowered 5 by over 0.1 eV. In a small cell, VASP's HSE06 repeated 172 sums of the two relaxation energies to 0.3% of their mean in the wider gaps, and to 0.5% in the narrower. In one more it ended in another electronic state, and was 55% higher. A barrier that rests on an extended curve is rough. Searching 61 defects again, with three times the random moves, found a lower state at 7 of their 183 stable charges (4%).", "definitions": "Q is the mass-weighted distance along the straight line from the higher charge's minimum (x = 0) to the lower's (x = 1). A charge's relaxation energy is its energy at the other's structure above its own minimum. Its phonon energy is from the cell's curvature along Q about that minimum, and its Huang–Rhys factor counts the phonons in its relaxation. A barrier on the curves is the least classical energy at which the two states meet, with the carrier at its band's edge. Tunnelling or a crossing off the line can make a real activation energy far lower, and a repulsive centre's field adds to it. Marcus's is (released − λ)²/4λ, for the mean relaxation energy λ, where the two are within twofold. A capture is inverted if it releases more than the final charge's relaxation energy. Light's energies are vertical ones, between the level and that band's edge. They're given where they lie in the gap and both charges keep the carrier on the defect, and don't show that it glows. A width is at half height, for a Gaussian. It takes one vibration along the line for all those in the cell, and so is narrower than they would give wherever soft and stiff ones both take part. A cross-section is for direct capture by many phonons alone, into one final structure, and is the coefficient over √(3kT/m), with the density-of-states mass. It leaves out capture through excited or hydrogen-like states, other vibrations, Auger capture and light, so a real one can be far larger. The carrier is taken to be in its band, though many oxides trap holes by themselves. A host's atom between the sites, with an empty site beside it, has sometimes just swung aside by about 1 Å, with its bonds whole. A small v is a vacancy.", "notes_with_values_in_HSE06_unless_they_name_another_method": ["In this host HSE06 traps a hole with no defect, about 0.18 eV from its band's edge. So a defect binds one only by as much as its level is deeper than that.", "Some of these results are doubtful; see the notes after them."], "band_gap_eV": {"HSE06": 5.29, "DD-r²SCAN": 6.01, "HISS": 6.14, "r²SCAN": 4.15}, "level_above_valence_band_eV": {"HSE06": 0.63, "DD-r²SCAN": 0.99, "HISS": 1.1, "r²SCAN": 0.08}, "distance_between_the_minima_u½Å": {"HSE06": 2.69, "DD-r²SCAN": 2.74, "HISS": 2.87, "r²SCAN": 0.52}, "longest_move_of_an_atom_Å": {"HSE06": 0.24, "DD-r²SCAN": 0.2, "HISS": 0.18, "r²SCAN": 0.02}, "part_of_each_relaxation_energy_from_ions_beyond_the_cell_eV": 0.27, "states": [{"charge": 0, "net_spin_μB": 1, "structure_in_HSE06": "One In lies on a 7-fold site of Zr, with 7 O at 2.09 to 2.51 Å.", "relaxation_is_a_rough_one_from_an_extended_curve_in": "HSE06, DD-r²SCAN, HISS and r²SCAN", "relaxation_energy_eV": {"HSE06": 1.16, "DD-r²SCAN": 1.08, "HISS": 1.33, "r²SCAN": 0.3}, "phonon_energy_meV": {"HSE06": 33, "DD-r²SCAN": 33, "HISS": 34, "r²SCAN": 29}, "Huang_Rhys_factor": {"HSE06": 30.0, "DD-r²SCAN": 27.0, "HISS": 34.0, "r²SCAN": 4.1}}, {"charge": -1, "net_spin_μB": 0, "structure_in_HSE06": "One In lies on a 7-fold site of Zr, with 7 O at 2.11 to 2.41 Å.", "relaxation_energy_eV": {"HSE06": 1.5, "DD-r²SCAN": 1.48, "HISS": 1.57, "r²SCAN": 0.31}, "phonon_energy_meV": {"HSE06": 37, "DD-r²SCAN": 37, "HISS": 37, "r²SCAN": 36}, "Huang_Rhys_factor": {"HSE06": 36.0, "DD-r²SCAN": 36.0, "HISS": 38.0, "r²SCAN": 4.2}}], "electron_capture": {"reaction": "In_Zr(0) + e⁻ → In_Zr(-1)", "centre": "neutral", "energy_released_eV": {"HSE06": 4.66, "DD-r²SCAN": 5.02, "HISS": 5.03, "r²SCAN": 4.08}, "barrier_rests_on_an_extended_curve_in": "r²SCAN", "barrier_on_the_curves_eV": {"r²SCAN": "over 2.5"}, "Marcus's_barrier_eV": {"HSE06": 2.08, "DD-r²SCAN": "over 2.5", "HISS": 2.2, "r²SCAN": "over 2.5"}, "emitted_light_eV": {"HSE06": 3.16, "DD-r²SCAN": 3.53, "HISS": 3.46, "r²SCAN": 3.77}, "its_width_at_0_K_eV": {"HSE06": 0.66, "DD-r²SCAN": 0.63, "HISS": 0.63, "r²SCAN": 0.37}, "doubts_on_the_cross_section": "In HSE06 the capture releases over three times its relaxation energy, where one vibration gives far too little, and other routes usually take over. The coupling along the line is very weak, as it is where symmetry forbids it, so other vibrations, or a band just past the edge, may carry the capture.", "direct_multiphonon_cross_section_at_300_K_cm²": {"HSE06": "under 1e-24", "DD-r²SCAN": "under 1e-24", "HISS": "under 1e-24", "r²SCAN": "under 1e-24"}, "in_HSE06": {"coupling_eV_per_u½Å": 0.0018, "coupling_taken_at": "In_Zr(0)", "Sommerfeld_factor_at_300_K": 1.0}}, "hole_capture": {"reaction": "In_Zr(-1) + h⁺ → In_Zr(0)", "centre": "attractive", "energy_released_eV": {"HSE06": 0.63, "DD-r²SCAN": 0.99, "HISS": 1.1, "r²SCAN": 0.08}, "barrier_rests_on_an_extended_curve_in": "HSE06, DD-r²SCAN, HISS and r²SCAN", "barrier_on_the_curves_eV": {"HSE06": 0.07, "DD-r²SCAN": 0.0, "HISS": 0.01, "r²SCAN": 0.04}, "Marcus's_barrier_eV": {"HSE06": 0.09, "DD-r²SCAN": 0.02, "HISS": 0.02, "r²SCAN": 0.04}, "absorbed_light_that_frees_the_carrier_eV": {"HSE06": 2.13, "DD-r²SCAN": 2.48, "HISS": 2.68, "r²SCAN": 0.39}, "doubts_on_the_cross_section": "A value over 1.3e-14 cm² passes what s-wave scattering allows at 300 K, so it only shows that the capture is very fast.", "direct_multiphonon_cross_section_at_300_K_cm²": {"HSE06": 9.5e-14, "DD-r²SCAN": 1.1e-12, "HISS": 7.4e-13, "r²SCAN": 2.2e-14}, "its_range_among_the_hybrids_in_decades": 1.1, "in_HSE06": {"coupling_eV_per_u½Å": 0.055, "coupling_taken_at": "In_Zr(0)", "Sommerfeld_factor_at_300_K": 13.0, "coefficient_at_300_K_cm³_per_s": 6.1e-07, "cross_section_cm²": {"150 K": 1.1e-13, "450 K": 9e-14}, "its_activation_energy_near_300_K_eV": 0.0}}, "agreement_between_methods": {"the_level_lies": {"in the gap's lower half": "HSE06, DD-r²SCAN, HISS and r²SCAN"}, "the_lower_barrier_on_the_curves_is": {"the hole's": "HSE06, DD-r²SCAN, HISS and r²SCAN"}, "the_electron's_capture_is": {"inverted": "HSE06, DD-r²SCAN, HISS and r²SCAN"}, "the_hole's_capture_is": {"not inverted": "HSE06, DD-r²SCAN, HISS and r²SCAN"}, "range_of_λ_among_the_hybrids_as_percent_of_its_mean": 13}, "atoms_in_HSE06": {"orbital_that_takes_the_carrier": "By Löwdin's projections at x = 0.5 and one k-point, which can make like atoms differ, it has 48% on O7 (mostly p) and 23% on O9 (mostly p), and 7% on the half of the atoms that is furthest from the defect.", "bonds_and_near_distances_that_change_most_Å_from_0_to_-1": ["O7–O9 2.33 → 2.75", "O7–In1 2.506 → 2.225", "Zr2–O11 2.177 → 2.306", "O7–Zr1 2.133 → 2.044", "Zr1–O10 2.177 → 2.255", "Zr2–O7 2.083 → 2.014", "O8–Zr1 2.125 → 2.188"], "columns": "atom | place at x = 0, in Å from the defect's middle | move to x = 1, in Å | moments at x = 0 and 1, in μB | Bader charges likewise", "nearest_atoms": ["In1 | 0.00 0.00 0.00 | -0.03 -0.04 -0.06 | 0.01 0.00 | 2.03 2.05", "O1 | -1.78 1.02 -0.43 | -0.02 0.04 0.06 | 0.03 0.00 | -1.31 -1.32", "O2 | -1.19 -1.62 0.66 | -0.02 0.00 0.07 | 0.02 0.00 | -1.32 -1.32", "O3 | 0.70 1.44 1.41 | -0.01 -0.02 -0.01 | 0.00 0.00 | -1.37 -1.37", "O4 | 1.50 -1.23 -1.05 | 0.10 0.01 0.01 | 0.02 0.00 | -1.37 -1.38", "O5 | 1.12 1.52 -1.28 | 0.01 0.01 -0.01 | 0.00 0.00 | -1.37 -1.37", "O6 | 1.18 -1.17 1.68 | 0.00 -0.01 0.01 | 0.00 0.00 | -1.38 -1.38", "O7 | -0.81 -0.78 -2.24 | 0.00 0.00 0.24 | 0.61 0.00 | -0.95 -1.33", "Zr1 | -2.58 0.41 -2.28 | 0.09 -0.05 0.04 | 0.00 0.00 | 2.73 2.73", "Zr2 | 0.50 -2.34 -2.67 | -0.09 0.10 0.01 | -0.01 0.00 | 2.73 2.72", "O8 | -4.11 1.49 -1.27 | 0.01 -0.01 0.00 | 0.00 0.00 | -1.39 -1.39", "O9 | -0.42 -1.47 -4.43 | 0.09 -0.13 -0.16 | 0.28 0.00 | -1.19 -1.34", "O10 | -3.64 1.42 -3.89 | 0.02 -0.01 0.00 | 0.00 0.00 | -1.39 -1.39", "O11 | 1.53 -3.81 -3.90 | 0.01 -0.02 0.00 | 0.00 0.00 | -1.39 -1.39"]}, "curves_in_HSE06": {"columns": "x | Q in u½Å | the cell's energy in eV above its own minimum, of In_Zr(0) | of In_Zr(-1). Brackets mark a point that the curve leaves out, as one charge's electrons are changing their state there or before it, and a dash one that wasn't obtained.", "points": ["-1.41 | -3.81 | 2.635 | (7.767)", "-1.09 | -2.92 | 1.433 | 5.779", "-0.75 | -2.01 | 0.628 | 3.958", "-0.40 | -1.08 | 0.168 | 2.484", "0.00 | 0.00 | 0.000 | 1.234", "0.25 | 0.67 | 0.056 | 0.687", "0.50 | 1.35 | 0.208 | 0.304", "0.75 | 2.02 | (0.406) | 0.076", "1.00 | 2.69 | (0.493) | 0.000", "1.34 | 3.61 | (0.641) | 0.142", "1.70 | 4.57 | (1.087) | 0.609", "2.05 | 5.51 | (1.869) | 1.419", "2.40 | 6.45 | – | 2.631"]}, "host_crystal": {"primitive_cell_Å": ["5.1534 0.0000 -0.0098", "0.0000 5.2249 0.0000", "-0.8617 0.0000 5.2606"], "supercell_matrix": [[-1, -2, -1], [1, -2, 1], [-2, 1, 1]], "nearest_image_Å": 12.5, "means_over_directions_in_r²SCAN": {"optical_permittivity": 4.86, "static_permittivity": 20.1, "mean_longitudinal_optical_phonon_meV": 87}, "masses_of_one_band_and_valley_in_HSE06": {"electron": {"density_of_states": 3.1, "harmonic_mean": 1.4}, "hole": {"density_of_states": 3.3, "harmonic_mean": 2.6}}}, "notes_on_the_results": {"notes_with_values_in_HSE06_unless_they_name_another_method": ["The search for starts, in HSE06 or r²SCAN, met a state well under its own lowest In_Zr(0), at this charge or another, in which the host had rearranged further or another defect had formed. That state wasn't taken as a start.", "In r²SCAN the carrier's orbital reaches across much of the cell, so its values may depend on the cell's size.", "With no defect, this host traps two holes in HSE06 as an O–O bond, and this level is little deeper than that, if at all. "]}, "run_times": ["HSE06 relaxation and search for lower electronic states in our DFT code, 3 runs (144 atoms): 24 to 30 s each on one H100.", "HSE06 in our DFT code: both charges' relaxations, the points of both curves, and the searches for lower electronic states (144 atoms): 183 s on one H100.", "HSE06 relaxation of the perfect supercell, and band edges in the primitive cell, in our DFT code (144 atoms): 16 s on one H200.", "HSE06 electron–phonon couplings with the band edges in our DFT code (144 atoms): 95 s on one H100.", "DD-r²SCAN in our DFT code: both charges' relaxations, the points of both curves, and the searches for lower electronic states (144 atoms): 237 s on one H100.", "DD-r²SCAN relaxation of the perfect supercell, and band edges in the primitive cell, in our DFT code (144 atoms): 24 s on one H200.", "HISS in our DFT code: both charges' relaxations, the points of both curves, and the searches for lower electronic states (144 atoms): 251 s on one H100.", "HISS relaxation of the perfect supercell, and band edges in the primitive cell, in our DFT code (144 atoms): 33 s on one H200.", "r²SCAN in our DFT code: both charges' relaxations, the points of both curves, and the searches for lower electronic states (144 atoms): 1,177 s on 32 vCPUs (AMD EPYC 9755).", "r²SCAN relaxation of the perfect supercell, and band edges in the primitive cell, in our DFT code (144 atoms): 12 s on 32 vCPUs (AMD EPYC)."]}